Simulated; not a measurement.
{"material": "amorphous Sn₁₄Te₈₆", "family": "selector and phase-change alloys", "design": {"base": "Te", "second": "Sn", "second_percent": 14, "third": null, "third_percent": 0, "fourth": null, "fourth_percent": 0}, "nominal_atomic_percent": {"Sn": 14.0, "Te": 86.0}, "method": "One cell of this glass, which learned potentials quenched from the melt and DFT then relaxed. One cell's values scatter about the glass's. The melts were cooled under a load, which was chosen to bring six trial glasses near their measured densities. So fast a quench leaves more disorder than a real glass has, and the composition may really crystallise or unmix. VASP then calculated the cells in r²SCAN+rVV10 at one k-point, without spin. A cell counts as relaxed if no force is over 0.15 eV/Å. A learned potential proposes how the ions follow a strain or a field, and directions in which it slides are pinned. That can leave one cell's modulus a fifth too high. The moduli are Voigt's averages, an upper bound. Neighbours are counted within 0.4 Å of the sum of their covalent radii but not across four-membered rings, and their means are over the atoms. The mean bond length averages each kind of bond's median. The formation energy is from the elements' crystals and molecules, whose runs had their own cutoff and k-meshes, with no correction. The electrons' responses are plain r²SCAN's. The spectrum is of independent electrons on a finer mesh, with the empty bands raised by HSE06's shift. Tauc's line is fitted where α is 100,000 to 400,000 per cm. The index is at 1550 nm, from that spectrum alone. The index leaves out the defects' absorption, below the Tauc gap or under 0.25 eV in r²SCAN. A nearly gapless cell's index can be a fifth from the others'.", "check_against_measurements": {"summary": "Against measurements on chalcogenide films and glasses, this method's mean error, and its root-mean-square error in a change, were: density 3% low and 4% (32 cases, and 1 with no value); Young's modulus 14% low and 20% (32 cases); index 7% high and 11% (18 cases); dielectric constant κ 4% high and 24% (8 cases, and 2 with no value); Tauc gap 22% low and 29% (27 cases). Over amorphous materials of all sorts, they were 1% high and 2% for 50 bond lengths, and 1% high and 13% for 53 coordination numbers. Between like materials the Tauc gap did no better than predicting no change. There were too few cases to judge dielectric constant κ. No formation energy or thermal conductivity was compared.", "properties": {"density": {"bar": "met", "least_change_taken_as_resolved": "10%"}, "Young's modulus": {"bar": "missed, with an error in a change of 20%, against a bar of 13% and 44% for predicting no change", "least_change_taken_as_resolved": "22%"}, "refractive index": {"bar": "missed, with an error in a change of 11%, against a bar of 3.5% and 22% for predicting no change", "least_change_taken_as_resolved": "13%"}, "mean bond length": {"bar": "missed, with an error in a change of 2.7% among films, against a bar of 2% and 22% for predicting no change", "least_change_taken_as_resolved": "4%"}, "mean coordination number": {"bar": "missed, with an error in a change of 13% (15% among films), against a bar of 10% and 69% for predicting no change", "least_change_taken_as_resolved": "17%"}}, "failed": {"Tauc gap, between like materials": "an error in a change of 29%, against a bar of 9% and 24% for predicting no change"}}, "atoms_in_the_cell": {"Sn": 14, "Te": 86}, "density_g_per_cm3": 5.905, "youngs_modulus_gpa": 21.134, "mean_coordination": 2.8, "mean_bond_length_angstrom": 2.928, "formation_energy_ev_per_atom": 0.039, "bulk_modulus_gpa": 20.135, "shear_modulus_gpa": 7.975, "failures": [], "structure_from_the_learned_potential": {"cubic_cell_side_angstrom": 15.065, "positions_angstrom": {"Sn": [[13.516, 14.501, 14.136], [0.004, 6.043, 11.019], [2.242, 14.817, 10.418], [8.305, 9.87, 5.26], [6.755, 8.957, 8.976], [11.595, 2.96, 5.584], [13.601, 14.415, 9.56], [13.035, 6.37, 4.453], [7.884, 0.244, 1.494], [0.766, 10.69, 11.412], [4.072, 7.027, 11.467], [9.062, 6.015, 4.844], [4.419, 8.519, 4.414], [12.227, 5.989, 8.06]], "Te": [[4.345, 5.427, 3.482], [3.043, 3.105, 1.772], [0.803, 14.221, 2.584], [9.064, 4.867, 0.699], [0.841, 1.306, 8.233], [6.709, 11.505, 7.202], [14.592, 1.017, 11.94], [6.499, 14.378, 4.707], [8.228, 5.336, 13.103], [2.241, 14.977, 6.276], [12.088, 13.108, 11.96], [4.271, 4.576, 13.515], [14.623, 10.941, 0.185], [1.865, 5.868, 14.681], [1.245, 11.116, 2.557], [5.158, 6.831, 0.548], [7.648, 2.376, 9.399], [6.666, 6.19, 10.316], [11.333, 3.856, 11.572], [11.199, 1.029, 8.419], [9.033, 14.646, 7.351], [8.663, 14.251, 13.982], [14.178, 4.527, 6.281], [6.807, 2.926, 13.204], [3.198, 4.18, 5.704], [5.954, 8.72, 13.372], [9.397, 12.551, 9.135], [14.113, 8.265, 9.237], [10.71, 8.372, 2.676], [0.308, 9.517, 7.042], [2.395, 5.156, 9.543], [12.198, 6.896, 12.076], [1.415, 8.006, 12.836], [0.135, 13.283, 5.26], [11.433, 4.517, 3.167], [1.645, 1.064, 0.224], [10.963, 7.73, 14.957], [8.916, 10.296, 14.764], [4.919, 14.33, 0.92], [11.164, 1.231, 14.267], [13.067, 10.577, 12.496], [9.797, 9.135, 8.978], [8.942, 1.605, 4.7], [10.598, 12.339, 0.626], [5.644, 4.031, 8.589], [13.318, 3.708, 9.656], [7.111, 3.68, 4.19], [9.57, 9.973, 11.989], [0.741, 12.503, 9.187], [14.324, 1.537, 2.137], [11.845, 11.613, 5.509], [6.843, 7.525, 6.273], [6.824, 3.208, 1.224], [8.422, 12.947, 3.177], [4.011, 0.702, 13.623], [1.077, 3.11, 3.831], [11.45, 8.038, 6.045], [11.31, 14.107, 4.205], [3.579, 6.998, 7.745], [13.611, 6.735, 0.043], [15.002, 7.609, 2.991], [2.971, 2.832, 11.692], [10.377, 1.12, 11.128], [10.563, 1.327, 1.961], [1.365, 12.492, 13.722], [4.636, 1.846, 6.728], [6.525, 9.958, 2.894], [0.387, 3.6, 13.262], [13.296, 0.511, 5.61], [3.699, 9.266, 9.418], [10.148, 6.629, 10.117], [12.024, 11.974, 8.256], [4.743, 14.48, 8.607], [3.721, 10.618, 13.935], [13.262, 3.98, 0.105], [4.073, 11.066, 6.259], [3.977, 11.881, 11.368], [6.398, 0.235, 10.685], [12.278, 10.631, 2.311], [6.46, 12.491, 14.6], [4.228, 12.883, 4.055], [7.539, 7.441, 1.937], [2.938, 9.088, 1.699], [1.405, 7.578, 5.425], [9.772, 4.424, 7.222], [6.899, 10.86, 11.43]]}}, "structure_relaxed_by_dft": {"cubic_cell_side_angstrom": 15.26, "positions_angstrom": {"Sn": [[13.607, 14.739, 14.26], [15.253, 6.041, 11.226], [2.28, 14.907, 10.655], [8.546, 9.952, 5.375], [6.899, 9.094, 9.146], [11.787, 2.984, 5.542], [13.847, 14.621, 9.64], [13.197, 6.443, 4.521], [8.068, 0.318, 1.296], [0.701, 10.826, 11.677], [4.1, 7.21, 11.672], [9.117, 6.013, 4.932], [4.512, 8.644, 4.464], [12.336, 5.985, 8.155]], "Te": [[4.491, 5.427, 3.553], [3.131, 3.116, 1.817], [0.798, 14.227, 2.751], [9.153, 5.068, 0.612], [0.911, 1.317, 8.518], [6.938, 11.628, 7.312], [14.74, 1.065, 12.052], [6.605, 14.705, 4.744], [8.173, 5.676, 13.174], [2.355, 0.015, 6.45], [12.197, 13.354, 12.058], [4.221, 4.707, 13.643], [14.691, 11.149, 0.105], [1.812, 5.874, 14.876], [0.949, 11.177, 2.583], [5.079, 7.161, 0.662], [7.743, 2.437, 9.51], [6.693, 6.353, 10.486], [11.493, 3.711, 11.703], [11.399, 0.976, 8.44], [9.217, 14.798, 7.432], [8.866, 14.405, 14.045], [14.292, 4.581, 6.371], [6.924, 3.176, 13.297], [3.188, 4.211, 5.701], [5.879, 8.896, 13.595], [9.6, 12.556, 9.058], [14.107, 8.185, 9.437], [10.842, 8.429, 2.655], [0.148, 9.543, 7.377], [2.47, 5.317, 9.621], [12.326, 6.759, 12.332], [1.405, 8.05, 13.03], [0.295, 13.516, 5.445], [11.509, 4.643, 3.178], [1.784, 1.082, 0.228], [11.104, 7.701, 15.18], [9.045, 10.375, 14.968], [5.156, 14.524, 0.812], [11.208, 1.264, 14.394], [13.193, 10.834, 12.604], [9.918, 9.072, 9.171], [9.129, 1.57, 4.719], [10.639, 12.488, 0.565], [5.673, 4.088, 8.786], [13.411, 3.695, 9.713], [7.248, 3.651, 4.174], [9.664, 9.812, 12.201], [0.755, 12.639, 9.41], [14.533, 1.521, 2.038], [12.086, 11.775, 5.513], [7.047, 7.669, 6.431], [6.979, 3.281, 1.085], [8.45, 13.296, 3.077], [4.204, 0.805, 13.898], [1.149, 2.917, 3.823], [11.585, 8.055, 6.154], [11.48, 14.256, 4.193], [3.743, 7.126, 7.862], [13.737, 6.705, 0.09], [15.253, 7.653, 3.125], [2.91, 3.085, 11.789], [10.45, 1.058, 11.105], [10.667, 1.411, 1.914], [1.262, 12.73, 13.858], [4.668, 1.965, 6.949], [6.671, 10.17, 3.079], [0.327, 3.586, 13.465], [13.432, 0.513, 5.601], [3.775, 9.375, 9.567], [10.353, 6.489, 10.274], [12.267, 12.102, 8.287], [4.789, 14.763, 8.847], [3.706, 10.881, 13.983], [13.484, 3.849, 0.197], [4.266, 11.178, 6.333], [4.227, 12.088, 11.443], [6.542, 0.307, 10.868], [12.29, 10.754, 2.328], [6.638, 12.613, 14.718], [4.237, 13.23, 4.391], [7.528, 7.692, 1.937], [3.053, 9.482, 1.793], [1.368, 7.789, 5.602], [9.932, 4.405, 7.236], [7.119, 10.963, 11.601]]}}, "run_times": ["melt and quench on a learned NEP in LAMMPS, and an anneal on PET-MAD-S 1.6, 6 runs (100 atoms): 621 to 657 s each on 4 vCPUs (Intel Xeon).", "r²SCAN+rVV10 relaxation in VASP, 6 runs (100 atoms): 1,259 to 2,860 s each on 16 vCPUs (AMD EPYC, Intel Xeon).", "a step, with no result, 4 runs: 121 to 174 s each on 16 vCPUs (AMD EPYC, Intel Xeon).", "r²SCAN+rVV10 elastic constants in VASP, 6 runs (100 atoms): 1,539 to 2,951 s each on 16 vCPUs (AMD EPYC, Intel Xeon).", "HSE06 levels in VASP, 4 runs (100 atoms): 274 to 331 s each on 16 vCPUs (AMD EPYC, Intel Xeon).", "r²SCAN optical spectrum in VASP, 4 runs (100 atoms): 547 to 755 s each on 16 vCPUs (AMD EPYC, Intel Xeon)."]}